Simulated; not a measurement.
{"material": "amorphous Fe₆₂B₂₄Co₇Hf₇", "nominal_atomic_percent": {"B": 24.0, "Co": 7.0, "Fe": 62.0, "Hf": 7.0}, "how_its_cells_were_made": "The learned potential PET-OMat-S 1.0 cooled 4 melts of about 100 atoms (starting temperature 2400 to 2600 K) at 67 to 73 K/ps, with its pressure corrected to DFT's, to 45% of their starting temperature, and then to 300 K in a few ps. VASP, in r²SCAN at one k-point, with collinear spin from a ferromagnetic start, then relaxed each glass's atoms and volume at 0 K. So fast a quench leaves more disorder than a real glass has, and the composition may really crystallise or unmix.", "cell": "Number 2 of 4. One cell's values scatter about the glass's.", "atoms_in_the_cell": {"B": 25, "Co": 7, "Fe": 64, "Hf": 7}, "structure": {"method": "A learned potential's quench, relaxed in r²SCAN by VASP.", "cubic_cell_side_angstrom": 10.341, "positions_angstrom": {"B": [[1.63, 7.83, 6.1], [8.3, 6.79, 0.81], [3.98, 8.66, 2.3], [2.59, 7.81, 1.7], [0.7, 6.23, 6.22], [4.16, 1.95, 7.02], [6.33, 5.12, 8.15], [5.41, 6.65, 9.36], [4.52, 2.59, 4.08], [6.74, 3.66, 9.21], [6.97, 7.19, 6.08], [10.1, 7.2, 0.81], [6.66, 5.05, 4.15], [9.56, 10.24, 6.57], [6.03, 3.77, 0.51], [1.91, 1.64, 1.99], [7.98, 2.93, 6.17], [9.1, 3.98, 2.21], [0.4, 4.48, 2.33], [8.49, 2.03, 4.69], [3.66, 6.66, 9.06], [6.78, 8.2, 4.55], [3.26, 10.18, 4.98], [5.75, 9.97, 9.82], [8.69, 10.29, 2.39]], "Co": [[4.86, 4.44, 9.18], [9.03, 6.54, 6.61], [7.1, 7.04, 8.03], [1.65, 1.32, 10.21], [0.01, 8.39, 7.41], [8.76, 8.79, 1.0], [0.15, 0.43, 1.86]], "Fe": [[3.78, 2.44, 8.9], [9.39, 0.96, 10.21], [8.39, 4.77, 8.5], [4.91, 6.47, 7.23], [8.03, 6.5, 4.45], [0.13, 2.71, 1.31], [5.86, 1.81, 9.95], [2.41, 6.19, 4.87], [0.41, 0.38, 8.23], [5.39, 6.61, 4.87], [6.94, 5.58, 10.24], [10.15, 1.88, 6.2], [2.54, 4.65, 8.79], [5.81, 2.4, 2.13], [9.28, 6.18, 2.54], [1.86, 4.08, 0.66], [6.5, 2.9, 4.6], [7.61, 0.87, 6.24], [4.92, 4.58, 3.5], [8.35, 2.01, 2.57], [1.29, 9.91, 5.98], [8.38, 8.77, 5.83], [0.59, 8.49, 2.25], [9.18, 7.2, 9.26], [1.52, 4.14, 6.25], [3.68, 2.31, 0.98], [2.29, 8.54, 8.32], [6.13, 2.94, 7.3], [2.55, 6.37, 7.32], [7.29, 0.38, 0.86], [3.63, 8.28, 6.01], [8.5, 4.08, 4.26], [2.48, 9.98, 1.42], [1.46, 0.54, 3.78], [4.07, 8.17, 0.22], [8.1, 2.06, 8.35], [2.69, 1.88, 5.3], [5.03, 1.1, 5.47], [4.99, 8.6, 8.39], [0.38, 5.71, 8.24], [3.4, 0.03, 7.12], [5.03, 10.26, 1.41], [0.23, 5.21, 4.36], [3.76, 0.9, 3.17], [3.78, 6.7, 3.13], [8.13, 3.12, 0.36], [1.42, 6.24, 2.29], [1.72, 6.88, 10.19], [2.3, 8.56, 3.88], [0.47, 9.1, 10.07], [7.15, 4.58, 2.17], [7.04, 4.98, 6.23], [5.97, 9.07, 6.29], [4.8, 9.01, 4.08], [9.52, 0.21, 4.4], [6.7, 8.12, 10.27], [0.14, 2.62, 3.83], [2.02, 2.07, 7.45], [0.11, 7.66, 4.67], [8.6, 8.52, 3.4], [9.77, 5.11, 0.4], [9.57, 4.3, 6.44], [3.65, 0.11, 9.6], [5.64, 0.64, 7.89]], "Hf": [[6.3, 7.36, 2.35], [4.14, 5.45, 0.94], [6.76, 0.2, 3.74], [0.18, 3.12, 8.91], [2.5, 3.73, 3.31], [7.99, 9.6, 8.52], [4.17, 4.19, 6.08]]}}, "density": {"method": "The volume that VASP's r²SCAN gave after the learned potential's quench.", "known_error": "Against 31 measured amorphous metals it was 3% high on average, and its root-mean-square error in a change was 9%.", "g_per_cm3": 8.27}}